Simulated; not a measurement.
{"formula": "Na3Cr3USe8", "space_group": "R-3m", "property": "electric field gradients and quadrupole couplings", "method": {"name": "r²SCAN", "program": "dft", "known_error": "In our tests on 74 crystals, none a known magnet or with a U, 83 quadrupole couplings lay typically 10% from the measured ones, but small ones can be far off, and in four salts with nearly degenerate d orbitals Fe's Mössbauer splittings were mostly 1.6 to 3 times too large."}, "notes": ["The gradients are for atoms at rest. Vzz is the tensor's principal value of largest size. A coupling is the size of eQVzz/h, for the isotope's tabulated quadrupole moment Q (Stone, IAEA, INDC(NDS)-0833, 2021). A site's number counts its element's sites in the structure's order.", "Spin–orbit coupling is left out, which can move the gradients at and beside U. In our tests it moved some heavy elements' by next to nothing, and Bi's in Bi₂Se₃ by over half.", "The gradients are those of the magnetic state, whose order, uneven filling of the orbitals or slight distortion can give a site a gradient or an asymmetry that the structure's symmetry forbids. Where it makes a site's atoms differ, the largest is given. An NQR line leaves out the hyperfine field of that order, which would split it.", "The remaining notes are on the crystal's structure and ground state.", "A partly filled 5f shell has several states in r²SCAN, and a calculation can end in one that is up to 0.1 eV per atom above the lowest, with another gap and another ranking of the magnetic orders.", "The ground state's moments on uranium are the spins alone, without the orbital moments that spin–orbit coupling brings. The real moments on uranium, and their order, may be quite different, or they may vanish.", "r²SCAN puts the filled 5f levels of uranium too high and the empty ones too low, so the real gap may be much wider than r²SCAN's.", "With spin–orbit coupling a gap in r²SCAN is usually too narrow, so it needn't be nearer the real one than the gap without.", "r²SCAN can choose the wrong magnetic order, or give one to a crystal that really has none."], "caution": "Some of these results are doubtful; see the notes after them.", "values": {"sites": {"Na": {"Vzz_1e21_V_per_m2": -0.27, "asymmetry": 0.86, "Vzz_axis": "along c", "isotope": "23Na", "quadrupole_coupling_size_MHz": 0.673, "highest_NQR_line_MHz": 0.375}, "Cr": {"Vzz_1e21_V_per_m2": -1.39, "asymmetry": 0.5, "isotope": "53Cr", "quadrupole_coupling_size_MHz": 5.03, "highest_NQR_line_MHz": 2.62}, "U": {"Vzz_1e21_V_per_m2": null}, "Se1": {"Vzz_1e21_V_per_m2": -2.98, "asymmetry": 0.0}, "Se2": {"Vzz_1e21_V_per_m2": -15.7, "asymmetry": 0.19}}}, "structure": {"cell": {"a": 7.607, "c": 20.602}, "sites": [["Na", "9d", 0.5, 0, 0.5], ["Cr", "9e", 0.5, 0, 0], ["U", "3a", 0, 0, 0], ["Se", "6c", 0, 0, 0.267], ["Se", "18h", 0.1539, 0.8461, 0.5941]], "relaxed_in": "r²SCAN", "starting_structure": "a calculated one from the Alexandria database"}, "ground_state": {"method": "r²SCAN", "program": "dft", "energy_above_hull_meV_per_atom": 31, "magnetic_order": "ferromagnetic", "kind_of_order_is_decided_in_this_method": false}, "notes_on_the_results": {"notes": ["In 10²¹ V/m², Vzz comes out as −2.97 (asymmetry 0.00) at U. That isn't given as a value, since the f shell may be partly filled, and this calculation can't be relied on for which of its orbitals are filled.", "Where the asymmetry is near 1, Vzz's sign and axis say little.", "The remaining notes are on the crystal's structure and ground state.", "The magnetic order is undecided, since the lowest states are too close to rank with confidence."]}, "run_times": {"this_property": ["r²SCAN single point with electric field gradients (15 atoms, 400 k-points, spin-polarised): 1.7 min on 16 vCPUs (Intel Xeon)."]}}